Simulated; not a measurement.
{"property": "energy of a planar fault", "host": "SiC", "host_structure": "6H", "fault": "single Shockley stacking fault (4,2) on (0 0 0 1)", "condition": "−2% of biaxial strain", "series": ["The single Shockley stacking fault (4,2) on (0 0 0 1) in 6H-SiC, by biaxial strain"], "definition": "The energy is the excess over the perfect crystal, for each unit of the fault's area. The fault's numbers are Zhdanov's, counted towards the Si face. The strain lies in the fault's plane, and the crystal is free along the normal.", "method": "r²SCAN, with plane waves and PAW, in a periodic cell of 36 atoms with no vacuum, and one fault in its 45 Å. The stacking defines the structure, so none was searched for. The atoms and the cell relaxed along the normal, keeping the threefold symmetry. The plane waves faded out smoothly about a cutoff of 390 eV, with Gaussian smearing of 0.01 eV, and energies are taken to zero width. It was relaxed on 9×9×1 k-points, and its energy is on 15×15×1. The DFT code's search for lower electronic states ran on each final structure, and included magnetic ones. HSE06, PBEsol and LDA repeated it as single points on r²SCAN's structures, at 390, 390 and 390 eV. The structures were scaled by 1.000 for PBEsol and 0.994 for LDA, which brings the pure host to that functional's own volume. HSE06 took the coarser mesh, and its energies add r²SCAN's change from that to the finer one. TASK gave band edges alone. There is no spin–orbit coupling, and no vibration or temperature. Neighbours are listed out to 2.30 Å, or to 1.22 times the nearest one's distance if that is more.", "known_errors": "Against measured intrinsic, I2 and single Shockley faults in 20 semiconductors, the median error was 10% (6 mJ/m²) in r²SCAN, 11% in HSE06, 18% in PBEsol and 29% in LDA. r²SCAN missed by a factor of 1.7 to 4.6 in ZnO, where it was low, and in GaN, InN, BeO, ZnS and ZnSe, where it was high. Other stackings' energies weren't checked. Cells half as long again moved 14 faults' energies by 1.2 mJ/m² (0.5%) on average, and at most by 9 (2.5%). The effect of strain or of carriers hasn't been checked against measurements.", "fault_energy_mJ_per_m2": {"r2SCAN": 2.5, "HSE06": 2.2, "PBEsol": 3.3, "LDA": 3.2}, "agreement": "The methods agree on the sign. They span 1.1, or 39% of their mean size.", "band_edges": {"about": "These are one-electron levels of the repeated cell, with no exciton. Each shift is from the perfect crystal's edge, aligned by the atoms' potentials midway between faults, and a narrowing over the gap means that the bands overlap. r²SCAN looked for the edges at the crystal's valleys and along lines of the plane's zone, and the other functionals took its best k-points, which are in the cell's first two reciprocal vectors. A share is a level's within 10 Å of a fault's middle, where 44% of the atoms lie. A level that the fault binds weakly or repels depends on the faults' spacing, and on the field that their steps of potential leave between them. A shift away from the gap comes from the repetition, and a lone fault has none. Against 12 measured falls of an exciton's energy at stacking faults, HSE06's narrowing had a median error of 23% (0.03 eV). It was within 15% for six of seven faults in 4H-SiC and 78% too large for the (4,1) fault, and 31 to 52% too small in GaN, ZnO and GaAs. Other boundaries' levels weren't checked. Cells half as long again moved five narrowings by 0.02 eV (14%) on average, and more than doubled 3C-SiC's, which is polar.", "HSE06": {"perfect_gap_eV": 2.799, "narrowing_eV": 0.18, "last_filled_level": {"shift_eV": -0.004, "share_near_a_fault": 0.33, "k_in_the_plane": [0.0, 0.0]}, "first_empty_level": {"shift_eV": -0.184, "share_near_a_fault": 0.93, "k_in_the_plane": [0.5, 0.0]}}, "r2SCAN": {"perfect_gap_eV": 2.276, "narrowing_eV": 0.176, "last_filled_level": {"shift_eV": -0.004, "share_near_a_fault": 0.32, "k_in_the_plane": [0.0, 0.0]}, "first_empty_level": {"shift_eV": -0.18, "share_near_a_fault": 0.93, "k_in_the_plane": [0.5, 0.0]}}, "TASK": {"perfect_gap_eV": 2.578, "narrowing_eV": 0.185, "last_filled_level": {"shift_eV": -0.005, "share_near_a_fault": 0.31, "k_in_the_plane": [0.0, 0.0]}, "first_empty_level": {"shift_eV": -0.19, "share_near_a_fault": 0.93, "k_in_the_plane": [0.5, 0.0]}}, "agreement_on_the_narrowing": "The methods agree on the sign. They span 0.009, or 5% of their mean size."}, "rise_in_an_electron's_potential_energy_across_the_fault_towards_the_cation_face_eV": {"r2SCAN": 0.0, "HSE06": 0.0, "PBEsol": 0.0, "LDA": 0.0}, "at_the_fault_r2SCAN": {"energy_for_each_cell_of_the_plane_meV": 1.2, "area_of_that_cell_ang2": 7.88, "on_the_coarser_mesh_mJ_per_m2": 2.5, "expansion_along_the_normal_ang": 0.0, "layers_by_cubic_or_hexagonal_stacking": "hcchcchccchchcchcc", "nearest_inequivalent_atoms": [{"element": "C", "height_ang": -4.11, "stacking": "cubic", "neighbours_ang": "3 Si at 1.856, 1 Si at 1.883", "bader_charge_e": -2.93}, {"element": "Si", "height_ang": -3.47, "stacking": "cubic", "neighbours_ang": "3 C at 1.856, 1 C at 1.884", "bader_charge_e": 2.92}, {"element": "C", "height_ang": -1.59, "stacking": "cubic", "neighbours_ang": "3 Si at 1.856, 1 Si at 1.884", "bader_charge_e": -2.93}, {"element": "Si", "height_ang": -0.95, "stacking": "cubic", "neighbours_ang": "3 C at 1.856, 1 C at 1.883", "bader_charge_e": 2.93}, {"element": "C", "height_ang": 0.94, "stacking": "cubic", "neighbours_ang": "3 Si at 1.858, 1 Si at 1.883", "bader_charge_e": -2.93}, {"element": "Si", "height_ang": 1.58, "stacking": "hexagonal", "neighbours_ang": "3 C at 1.858, 1 C at 1.888", "bader_charge_e": 2.92}, {"element": "C", "height_ang": 3.47, "stacking": "hexagonal", "neighbours_ang": "3 Si at 1.856, 1 Si at 1.888", "bader_charge_e": -2.92}, {"element": "Si", "height_ang": 4.11, "stacking": "cubic", "neighbours_ang": "3 C at 1.856, 1 C at 1.883", "bader_charge_e": 2.93}]}, "perfect_crystal_r2SCAN": {"space_group": "P6_3mc (186)", "unstrained_cell_to_which_the_indices_refer": {"a_ang": 3.079, "b_ang": 3.079, "c_ang": 15.107, "alpha": 90.0, "beta": 90.0, "gamma": 120.0}, "bulk_modulus_at_fixed_shape_and_sites_GPa": 227, "unstrained_gap_eV": 2.4, "stress_xx_yy_zz_GPa_tension_positive": [-13.5, -13.5, 0.0], "atoms": [{"element": "C", "neighbours_ang": "3 Si at 1.856, 1 Si at 1.888", "bader_charge_e": -2.92}, {"element": "Si", "neighbours_ang": "3 C at 1.856, 1 C at 1.883", "bader_charge_e": 2.93}, {"element": "C", "neighbours_ang": "3 Si at 1.856, 1 Si at 1.883", "bader_charge_e": -2.93}, {"element": "Si", "neighbours_ang": "3 C at 1.858, 1 C at 1.888", "bader_charge_e": 2.92}]}, "structure_r2SCAN": {"space_group": "R3m (160)", "cell_ang": [[3.017, 0.0, 0.0], [1.508, 2.613, 0.0], [-1.508, -0.871, 45.492]], "atoms_ang": ["Si 0.000 0.000 0.000", "C 0.000 0.000 1.889", "Si 1.508 0.871 2.529", "C 1.508 0.871 4.412", "Si 3.017 1.742 5.054", "C 3.017 1.742 6.937", "Si 0.000 0.000 7.582", "C 0.000 0.000 9.471", "Si 3.017 1.742 10.111", "C 3.017 1.742 11.994", "Si 1.508 0.871 12.636", "C 1.508 0.871 14.519", "Si 0.000 0.000 15.164", "C 0.000 0.000 17.053", "Si 1.508 0.871 17.693", "C 1.508 0.871 19.576", "Si 3.017 1.742 20.218", "C 3.017 1.742 22.101", "Si 0.000 0.000 22.743", "C 0.000 0.000 24.626", "Si 1.508 0.871 25.271", "C 1.508 0.871 27.160", "Si 0.000 0.000 27.800", "C 0.000 0.000 29.682", "Si 3.017 1.742 30.328", "C 3.017 1.742 32.216", "Si 0.000 0.000 32.857", "C 0.000 0.000 34.740", "Si 1.508 0.871 35.382", "C 1.508 0.871 37.265", "Si 3.017 1.742 37.910", "C 3.017 1.742 39.798", "Si 1.508 0.871 40.439", "C 1.508 0.871 42.322", "Si 0.000 0.000 42.963", "C 0.000 0.000 44.846"]}, "run_times": ["r²SCAN relaxation of the perfect crystal, in the DFT code (12 atoms): 18 s on 8 vCPUs (AMD EPYC).", "r²SCAN relaxation of a fault, with single points of it and of the perfect crystal, in the DFT code (36 atoms): 171 s on 16 vCPUs (Intel Xeon 6975P-C).", "HSE06 single points on r²SCAN's structures, in the DFT code (36 atoms): 357 s on 16 vCPUs (Intel Xeon 6975P-C).", "PBEsol search for the perfect crystal's volume, in the DFT code (12 atoms): 4 s on 8 vCPUs (AMD EPYC).", "PBEsol single points on r²SCAN's structures, in the DFT code (36 atoms): 72 s on 16 vCPUs (Intel Xeon).", "LDA search for the perfect crystal's volume, in the DFT code (12 atoms): 7 s on 8 vCPUs (AMD EPYC).", "LDA single points on r²SCAN's structures, in the DFT code (36 atoms): 56 s on 16 vCPUs (Intel Xeon).", "TASK single points on r²SCAN's structures, in the DFT code (36 atoms): 157 s on 16 vCPUs (Intel Xeon 6975P-C)."]}